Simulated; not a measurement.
{"formula": "BaWO4", "space_group": "I4_1/a", "property": "spin–orbit splittings at the band edges", "method": {"name": "r²SCAN with spin–orbit coupling", "program": "dft", "known_error": "In our tests on 11 semiconductors with no atom heavier than tellurium, r²SCAN's split-off energies were typically 5% under the measured ones (in Carrier and Wei, arXiv:cond-mat/0403409), while its gaps are usually too narrow, and its spin splittings have had only one test against measurement (Sakano et al., arXiv:1205.3005)."}, "notes": ["The bands, and so the gap, were made self-consistent with spin–orbit coupling, with no atom moved.", "The crystal has an inversion, which with time reversal keeps every level twofold, so no band's spins are split.", "Coordinates of k are in the reciprocal axes of the conventional cell.", "The remaining notes are on the crystal's structure and ground state.", "In a wide-gap oxide of Ti, V, Nb, Ta, Mo or W, the gap in r²SCAN is typically 0 to 15% below the measured edge of absorption, by our tests."], "structure": {"origin_choice": 2, "cell": {"a": 5.644, "c": 12.687}, "sites": [["Ba", "4a", 0, 0.25, 0.125], ["W", "4b", 0, 0.25, 0.625], ["O", "16f", 0.125, 0.0196, 0.7036]], "relaxed_in": "r²SCAN", "starting_structure": "a calculated one from the Materials Project"}, "values": {"r²SCAN_gap_without_the_coupling_eV": 5.25, "r²SCAN_gap_with_the_coupling_eV": 5.2, "valence_top_at": "Γ", "conduction_bottom_at": "near k = (0.01, 0, 0.99)", "valence_spin_splitting_meV": 0, "valence_spin_splitting_coefficient_α_eV_Å": 0, "conduction_spin_splitting_meV": 0, "conduction_spin_splitting_coefficient_α_eV_Å": 0}, "ground_state": {"method": "r²SCAN", "program": "dft", "energy_above_hull_meV_per_atom": 0, "magnetic_order": "none"}, "notes_on_the_results": {"notes": ["Without the coupling, neither edge is a threefold level that lies clear of the other bands, so no split-off energy is given."]}, "run_times": {"this_property": ["r²SCAN+SOC single point with band energies (12 atoms, 4×4×4 k-mesh, with a search for the band edges): 51 s on 16 vCPUs (AMD EPYC)."]}}